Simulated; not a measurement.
{"formula": "Cs3KI4", "space_group": "Cmmm", "property": "electric field gradients and quadrupole couplings", "method": {"name": "r²SCAN+rVV10", "program": "dft", "known_error": "In our tests on 74 crystals, 83 quadrupole couplings of various elements lay typically 10% from the measured ones, and within 25% four times in five, though small ones can be far off."}, "notes": ["The gradients are for atoms at rest. Vzz is the tensor's principal value of largest size. A coupling is the size of eQVzz/h, for the isotope's tabulated quadrupole moment Q (Stone, IAEA, INDC(NDS)-0833, 2021). A site's number counts its element's sites in the structure's order.", "Spin–orbit coupling is left out, which can move the gradients at and beside I. In our tests it moved some heavy elements' by next to nothing, and Bi's in Bi₂Se₃ by over half.", "The remaining notes are on the crystal's structure and ground state.", "The gap of a halide in r²SCAN+rVV10 is typically 25 to 35% too narrow, by our tests.", "With spin–orbit coupling a gap in r²SCAN+rVV10 is usually too narrow, so it needn't be nearer the real one than the gap without."], "caution": "Some of these results are doubtful; see the notes after them.", "structure": {"cell": {"a": 10.665, "b": 15.038, "c": 5.305}, "sites": [["Cs", "2a", 0, 0, 0], ["Cs", "4f", 0.25, 0.25, 0.5], ["K", "2b", 0.5, 0, 0], ["I", "4h", 0.2672, 0, 0.5], ["I", "4i", 0, 0.2596, 0]], "relaxed_in": "r²SCAN+rVV10", "starting_structure": "a calculated one from the Alexandria database"}, "values": {"sites": {"Cs1": {"Vzz_1e21_V_per_m2": -1.31, "asymmetry": 0.73, "isotope": "133Cs", "quadrupole_coupling_size_MHz": 0.109, "highest_NQR_line_MHz": 0.022}, "Cs2": {"Vzz_1e21_V_per_m2": -1.93, "asymmetry": 0.9, "isotope": "133Cs", "quadrupole_coupling_size_MHz": 0.16, "highest_NQR_line_MHz": 0.031}, "K": {"Vzz_1e21_V_per_m2": 0.24, "asymmetry": 0.39, "isotope": "39K", "quadrupole_coupling_size_MHz": 0.343, "highest_NQR_line_MHz": 0.176}, "I1": {"Vzz_1e21_V_per_m2": -3.91, "asymmetry": 0.13, "Vzz_axis": "along b (towards a neighbouring Cs)", "isotope": "127I", "quadrupole_coupling_size_MHz": 65.0, "highest_NQR_line_MHz": 19.4}, "I2": {"Vzz_1e21_V_per_m2": 3.91, "asymmetry": 0.08, "Vzz_axis": "along b (along its bonds to Cs and K)", "isotope": "127I", "quadrupole_coupling_size_MHz": 65.1, "highest_NQR_line_MHz": 19.5}}}, "ground_state": {"method": "r²SCAN+rVV10", "program": "dft", "energy_above_hull_meV_per_atom": 43, "magnetic_order": "none"}, "notes_on_the_results": {"notes": ["By Löwdin's projections, I1's p orbital along the axis of Vzz holds 1.82 electrons, and the two across it 1.85 each on average; I2's p orbital along the axis of Vzz holds 1.83 electrons, and the two across it 1.80 each on average. These counts move charge from anions to cations, so they compare only between sites with like neighbours, and to about 0.03 electron. In our tests an imbalance of under 0.2 electron followed the gradient poorly.", "Where the asymmetry is near 1, Vzz's sign and axis say little."]}, "run_times": {"this_property": ["r²SCAN+rVV10 single point with electric field gradients (8 atoms, 96 k-points): 43 s on 4 vCPUs (Intel Xeon).", "r²SCAN+rVV10 single point (8 atoms, 96 k-points): 68 s on 4 vCPUs (Intel Xeon).", "Together these used 7.4 vCPU-minutes."]}}